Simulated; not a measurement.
{"film": "amorphous InGaZnO₄ (cooled at 270 K/ps)", "defect": "an oxygen vacancy", "method": "Plane-wave PAW DFT in VASP 6.6.1, with the potentials In_d, Ga_d_GW, Zn, O and H, at 450 eV, in a periodic amorphous cell of about 72 metal atoms, made self-consistent at the one k-point (¼, ¼, ¼). Each run begins with a rough one in PBEsol, which in a charged cell gives a BRMIX warning, as it starts from neutral atoms. Every run is a single point at a structure that r²SCAN relaxed in our DFT code, in a cell that a learned potential had quenched. A defect's structure is a minimum from a search about one site. It needn't be the lowest there, nor its charge the stable one. The cell has one defect for about 100 O, and a uniform background cancels any charge. Its O are matched to the perfect film's by the least movement, which also names any vacant site, and a distance from the defect is from the nearest of that site and its H. r²SCAN and LAK are meta-GGAs, and HSE06 is a screened hybrid. A quadrupole coupling, as NMR sees it, is C_Q = eQV_zz/h, where V_zz is the largest principal value in size of the electric field gradient at the nucleus, with the atoms at rest and no spin. η is that tensor's asymmetry, from 0 to 1, and near 1 the sign of C_Q means little. Q is 2.85783 for ²H, −25.58 for ¹⁷O, 772 for ¹¹⁵In, 107 for ⁷¹Ga and 122 for ⁶⁷Zn, in mb (Pyykkö, Mol. Phys. 116, 1328, 2018), the last good to 8%. The cores are frozen, so their polarisation is left out. The atoms described are any H, any hydroxyl's O, the nearest metal to any H on metal and, where electrons are trapped, the nearby metal or pair of metals whose spheres gain most s electrons in r²SCAN. Beside an H, those must also match the metals that hold the electrons in our DFT code. If that leaves no O or no metal, the most changed one is added, which is that within 4 Å whose 1s level the defect moves most, up or down. In, Ga and Zn count as bonded to O within 2.65, 2.35 and 2.5 Å, and to H within 2.45, 2.2 and 2.25, and H to O within 1.3.", "film's_making": "The film is modelled by 8 cubic, periodic and stoichiometric cells of 168 atoms, with no surface and no hydrogen of their own. A learned potential cooled each from a melt, at 270 K/ps from 1,900 to 700 K, at no pressure. r²SCAN relaxed the cells to zero pressure, though a cube keeps a shear stress of about 1 GPa, and aged them: it put a vacancy (neutral, and +2) or a proton at each O, or a hydride beside each metal atom, relaxed, undid that and relaxed again, and kept any form that was over 0.04 eV lower with no O–O or metal–metal bond. A wider search can still find lower ones. A sputtered or ALD film isn't made so, and its structure may differ.", "known_errors": "Against PySCF's r²SCAN with all electrons in 11 small molecules, the gradients at In, Ga and Zn were on average 10 to 12% too small with the usual potentials, and 2 to 4% with semicore ones, which free the next s and p shells. With either they were about 4% too small at O, and 3% too large at H. In four cells of amorphous InGaZnO₄, semicore potentials raised In's by 10%, Ga's by 9% and Zn's by 4%. No value here is corrected for that. In five defects' cells with the usual potentials, a cutoff of 600 eV or four k-points moved an element's in r²SCAN by under 1% on average. No larger cell was tried, and no second code has repeated a film.", "lab_check": "Against seven measured couplings of Zn, Ga and O in crystalline oxides and hydroxides, r²SCAN's median miss was 20%, which misses our bar of 15%, LAK's 20% and HSE06's 18%. r²SCAN's were 20 to 26% too small at three Ga, 43% at the one Zn, and up to 17% too large at three O. With semicore potentials, which we tried afterwards, its median miss was 18%. We found none at In or H, or in a film.", "series": "Quadrupole couplings: oxygen vacancies in amorphous InGaZnO₄ (cooled at 270 K/ps)", "cell": {"name": "cell 3, site 101, from a later search", "atoms_with_no_defect": "In24 Ga24 Zn24 O96", "side_Å": 13.01, "film's_density_g/cm³": 5.75}, "charge": "+2", "metals_about_the_vacant_site_in_the_perfect_film": "InGa2", "atoms_within_4_Å_of_the_defect_or_described_below,_by_their_numbers_in_this_cell,_xyz_in_Å": "the vacant site: 0.00 0.00 0.00; O 93: 1.01 -1.14 0.03; Ga 45: -0.04 -1.07 1.63; In 9: -0.35 -1.04 -1.74; O 123: 0.07 0.63 2.25; O 101: -1.11 0.93 -2.03; In 12: 2.79 0.08 0.10; O 102: 1.98 2.04 0.49; Ga 33: 0.73 2.28 1.79; O 84: -1.42 -2.26 1.36; O 98: -2.48 -1.31 -1.25; Ga 46: -2.78 0.58 -1.34; O 152: -0.28 -3.16 -1.26; O 160: -2.98 1.68 0.15; Zn 61: 1.20 -3.29 -0.03; O 133: 0.76 -2.10 2.95; O 115: -0.82 3.28 1.59; O 113: 0.64 -1.24 -3.51; O 148: 3.12 0.22 -2.11; Ga 35: -2.01 3.34 0.16", "about_this_form": ["A wider search in r²SCAN has since found a lower form at this site and charge."], "nuclei": [{"nucleus": "¹⁷O of atom 93", "is": "the most changed O within 4 Å", "neighbours_(and_how_many_O_each_metal_has)": "Ga at 1.92 Å (4 O), Zn at 2.16 Å (4 O), In at 2.16 Å (6 O), In at 2.23 Å (5 O)", "from_the_defect_Å": 1.53, "in_the_perfect_film": "Zn at 1.94 Å (4 O), Ga at 1.95 Å (5 O), In at 2.15 Å (6 O), In at 2.24 Å (6 O)", "moved_from_there_Å": 1.38, "in_the_perfect_film_in_r²SCAN": {"C_Q_MHz": -1.57, "η": 0.88}, "C_Q_MHz": {"r²SCAN": 1.76, "LAK": 1.66, "HSE06": 1.87}, "η": {"r²SCAN": 0.2, "LAK": 0.14, "HSE06": 0.23}}, {"nucleus": "⁶⁷Zn of atom 61", "is": "the most changed metal within 4 Å", "neighbours": "O at 1.93, 1.95, 2.11 and 2.16 Å; nearest metal Ga at 2.98 Å", "from_the_defect_Å": 3.5, "in_the_perfect_film": "O at 1.94, 1.95, 1.97 and 2.14 Å; nearest metal Ga at 2.92 Å", "moved_from_there_Å": 0.09, "in_the_perfect_film_in_r²SCAN": {"C_Q_MHz": 16.4, "η": 0.3}, "C_Q_MHz": {"r²SCAN": -18.3, "LAK": -18.6, "HSE06": -18.8}, "η": {"r²SCAN": 0.89, "LAK": 0.9, "HSE06": 0.88}}], "other_atoms_within_4_Å": {"columns": "the atom (and its neighbours), its distance from the defect in Å, C_Q in MHz in the perfect film in r²SCAN, the same here in r²SCAN, LAK and HSE06, and η here in r²SCAN", "rows": ["Ga 45 (4 O, was 5 O) 1.95 -18.2 -20.0 -20.0 -20.9 0.70", "In 9 (5 O) 2.06 -234 251 246 265 0.11", "O 123 (Ga2Zn) 2.33 4.63 5.67 5.26 5.84 0.88", "O 101 (In2Ga) 2.49 5.34 5.83 5.31 6.09 0.11", "In 12 (6 O) 2.79 158 54 53 55 0.81", "O 102 (InGa2) 2.89 5.12 4.84 4.51 5.01 0.73", "Ga 33 (4 O) 2.99 23.7 18.5 18.5 19.2 0.96", "O 84 (In2Ga) 2.99 4.43 4.93 4.58 5.12 0.82", "O 98 (In2GaZn) 3.07 3.76 4.08 3.71 4.29 0.33", "Ga 46 (4 O) 3.14 22.7 23.0 22.9 23.8 0.44", "O 152 (In3Zn) 3.42 1.74 -1.03 -0.95 -1.11 0.43", "O 160 (Ga3) 3.42 6.61 6.59 6.14 6.81 0.30", "O 133 (In2Ga, was In2GaZn) 3.70 -2.40 4.64 4.35 4.85 0.47", "O 115 (InGa2) 3.73 6.70 6.35 5.92 6.59 0.52", "O 113 (InGaZn) 3.78 6.01 5.83 5.34 6.09 0.34", "O 148 (InGaZn2) 3.78 -1.00 -1.08 -1.07 -1.12 0.73", "Ga 35 (4 O) 3.90 13.5 9.3 9.2 9.4 0.82"]}, "run_times": ["r²SCAN ground state, with core levels and field gradients, in VASP, 2 runs (167 to 168 atoms): 626 to 773 s each on 16 vCPUs (AMD EPYC, Intel Xeon).", "LAK ground state, with core levels and field gradients, in VASP (167 atoms): 870 s on 16 vCPUs (AMD EPYC).", "HSE06 ground state, with core levels and field gradients, in VASP (167 atoms): 4,025 s on 16 vCPUs (AMD EPYC)."]}